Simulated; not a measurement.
{"formula": "Cu2ZnSiS4", "space_group": "Pmn2_1", "property": "dielectric response", "method": {"name": "r²SCAN perturbation theory, at 0 K", "program": "dft", "known_error": "In our tests against measurements, in r²SCAN, electronic permittivities over 5, in transition metals' compounds, were typically 16% too high (12 crystals), and static ones under 20 in those compounds were 13% off (10, mostly measured at room temperature)."}, "notes": ["Our six compounds of Cu had electronic permittivities 15 to 38% too high.", "The indices and the reflectance, at normal incidence, hold well below the gap and above the vibrations, and the polarisability is by Clausius and Mossotti's relation. A single permittivity is a mean over directions, and the single index and the reflectance follow from the mean electronic permittivity. The principal indices are listed lowest first, and the birefringence is their spread.", "Tensors have x along a and y in the plane of a and b, and a Born tensor is that of the atom at its site's listed position, with a row for each direction of the field. An element's sites are numbered in the structure's order.", "The listed frequencies are harmonic, at Γ and transverse, with each degenerate set given once. Stability away from Γ wasn't calculated.", "The static permittivity is for a cell that keeps its shape, so it leaves out any part from a piezoelectric strain.", "The remaining notes are on the crystal's structure and ground state.", "r²SCAN puts Cu's and Ag's filled d levels too high, so such a compound's gap is typically 0.6 to 1.1 eV too narrow, and can close."], "structure": {"cell": {"a": 7.311, "b": 6.411, "c": 6.116}, "sites": [["Cu", "4b", 0.248, 0.1718, 0], ["Zn", "2a", 0, 0.3482, 0.4907], ["Si", "2a", 0, 0.6703, 0.9897], ["S", "2a", 0, 0.3554, 0.8739], ["S", "2a", 0, 0.6803, 0.3405], ["S", "4b", 0.2371, 0.8341, 0.8712]], "relaxed_in": "r²SCAN", "starting_structure": "a measured one from the Crystallography Open Database"}, "values": {"static_permittivity": 8.8, "electronic_permittivity": 6.7, "ionic_permittivity": 2.1, "refractive_index": 2.59, "principal_refractive_indices": [2.539, 2.592, 2.634], "birefringence": 0.095, "reflectance_below_the_gap": 0.196, "electronic_polarisability_Å3_per_formula_unit": 22.4, "static_permittivity_tensor": [[9.17, 0, 0], [0, 8.16, 0], [0, 0, 9.06]], "electronic_permittivity_tensor": [[6.44, 0, 0], [0, 6.72, 0], [0, 0, 6.94]], "born_charges_e": [{"site": "Cu", "mean": 0.59, "tensor": [[0.57, -0.07, -0.06], [0, 0.6, -0.05], [0.03, 0.05, 0.6]]}, {"site": "Zn", "mean": 2.09, "tensor": [[2.26, 0, 0], [0, 1.84, 0.07], [0, -0.16, 2.18]]}, {"site": "Si", "mean": 2.91, "tensor": [[2.89, 0, 0], [0, 2.78, -0.03], [0, 0.01, 3.06]]}, {"site": "S1", "mean": -1.59, "tensor": [[-0.88, 0, 0], [0, -2.02, -0.59], [0, -0.51, -1.87]]}, {"site": "S2", "mean": -1.57, "tensor": [[-0.89, 0, 0], [0, -1.4, 0.29], [0, 0.38, -2.41]]}, {"site": "S3", "mean": -1.52, "tensor": [[-2.27, -0.23, 0.14], [-0.19, -1.2, 0.27], [0.18, 0.23, -1.08]]}], "infrared_active_frequencies_cm-1": [77, 83, 91, 92, 95, 110, 119, 121, 123, 127, 143, 182, 194, 195, 204, 224, 268, 273, 277, 277, 290, 304, 313, 314, 316, 316, 327, 331, 383, 385, 480, 491, 500, 508, 516], "permittivity_that_each_adds": [0.01, 0.17, 0.0, 0.0, 0.02, 0.0, 0.0, 0.0, 0.0, 0.05, 0.0, 0.14, 0.29, 0.01, 0.14, 0.0, 0.0, 0.04, 0.0, 0.08, 0.09, 0.09, 0.04, 0.04, 0.02, 0.04, 0.05, 0.03, 0.0, 0.01, 0.26, 0.26, 0.01, 0.0, 0.2], "other_optical_frequencies_cm-1": [66, 77, 89, 109, 200, 244, 271, 289, 319, 490], "highest_polar_longitudinal_frequency_cm-1": 540}, "ground_state": {"method": "r²SCAN", "program": "dft", "energy_above_hull_meV_per_atom": 0, "magnetic_order": "none"}, "notes_on_the_results": {"notes": ["Of the 2.10 that the ions add to the mean permittivity, 0.29 comes from the vibration at 194 cm⁻¹ (kinetic energy 38% S, 26% Zn, 21% Cu and 15% Si), 0.26 from that at 491 cm⁻¹ (59% Si and 41% S) and 0.26 from that at 480 cm⁻¹ (61% Si and 39% S). The lowest vibration that adds 0.1 or more is at 83 cm⁻¹ (44% Cu, 40% Zn and 15% S), and adds 0.17. The polar vibrations' mean frequency, weighted by what each adds and taken over inverse squares, is 195 cm⁻¹.", "The lowest optical vibration's kinetic energy is 79% Cu and 21% S, and the highest one's 62% Si and 38% S."]}, "run_times": {"this_property": ["r²SCAN DFPT Γ-point phonons, permittivity and Born charges with their ground state (16 atoms, 54 k-points, 360-point k-mesh for the field's response in a reduced basis): 7.2 min on 16 vCPUs (AMD EPYC)."]}}